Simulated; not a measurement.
{"material": "amorphous SiO₂/largely crystalline HfO₂ with an oxide layer of 75% Tb and 25% Sc", "family": "dipole layers between amorphous silica and largely crystalline hafnia", "design": {"dopant": "Sc", "codopant": "Tb", "share": 75}, "added_cations_1e14_per_cm2": {"Sc": 1.81, "Tb": 5.44}, "method": "Learned potentials made this structure. NEP89 quenched the two films, and PET-MAD relaxed them, and then, with every mass set to 25 u, melted the middle of the stack at 5000 K, held it at 3200 K for 4.5 ps, cooled it to 1400 K in 9 ps and then to 100 K, and relaxed it. r²SCAN in our DFT code at 500 eV (PAW, Γ point, dipole correction) then relaxed it for up to 12 steps, towards 0.12 eV/Å. Atoms tagged 0 stayed where the potentials put them, and those tagged 2 moved as one body. The undoped stacks' and crystalline oxides' values were calculated beforehand in our DFT code, with the same PAW files. A threshold shift is the vacuum step of a blank, which is the same stack with a layer of HfO₂, less this stack's. The learned potential is poor for open 4f shells, so it melted Y in place of Tb, and only the DFT relaxation tells the two apart. There Tb is trivalent, with its 4f electrons held in the core, so their levels are left out of the gap.", "check_against_measurements": "This method missed its check: for six elements, differences between mean shifts were 0.32 V off, where 0.25 was allowed and predicting no change gives 0.44. That supports a large change's direction, and not its size. The other quantities are unchecked. Measured with Sc alone, in other stacks: −0.05 V for a whole film of its oxide, with fixed charge taken out (Adachi et al., ECS Transactions 11(4), 157, 2007). No measured shift was compared for Tb.", "limits": "There is no silicon channel, gate metal or fixed charge, and the layer was put at the interface by hand. The potentials have no explicit long-range electrostatics. PET-MAD's energies favour large dipoles more than r²SCAN's do, so it probably exaggerates differences between layers. The slab's free faces can set its gap. The melt's height is fixed by an assumed volume for each oxide, which the added thickness mostly repeats.", "note": "This is one small glass. Its step scatters from glass to glass by 0.6 to 1.2 V, depending on the layer, so only the mean of many is a prediction. A state's shares are as our DFT code divides it among the atoms, and another division would give other shares.", "caution": "Some of these results are doubtful; see the notes after them.", "zero_of_the_shifts": "The blank only adds HfO₂ to HfO₂, which should shift nothing, yet its vacuum step lies 0.26 ± 0.05 V from that of the stack with no layer, for an unknown cause. So the zero of these shifts is unsure by about that much, and those from the blank were mostly more negative than the measured ones. This layer's mean shift is negative from the blank and positive from the stack with no layer, so the calculation doesn't show which way it moves a threshold.", "threshold_shift_of_all_cells_V": {"mean": -0.254, "standard_error": 0.078, "cells": 127, "mean_from_the_stack_with_no_layer": 0.014}, "r2SCAN": {"vacuum_step_hafnia_less_silica_eV": -1.464, "slab_gap_eV": 4.236, "highest_filled_state_shares": {"Si": 0.0, "O": 0.95, "Hf": 0.03, "Tb": 0.02, "Sc": 0.0}, "lowest_empty_state_shares": {"Si": 0.0, "O": 0.39, "Hf": 0.61, "Tb": 0.0, "Sc": 0.0}, "threshold_shift_V": -0.331, "largest_force_left_eV_per_angstrom": 0.887, "dopants": {"Sc": {"effective_coordination_number": 4.89, "oxygen_bond_angstrom": 2.084, "share_of_its_oxygens_on_Si": 0.67, "share_of_its_oxygens_on_Hf": 0.44}, "Tb": {"effective_coordination_number": 5.14, "oxygen_bond_angstrom": 2.286, "share_of_its_oxygens_on_Si": 0.12, "share_of_its_oxygens_on_Hf": 0.83}}, "Si_O_Si_bridges": 44, "oxygens_on_one_Si": 8, "O_O_bonds": 0}, "structure_from_the_learned_potentials": {"cell_angstrom": [10.5, 10.5, 29.0], "elements": "Si O O Si O O Si O O O O O O O O O O O Si Si O Si O O O O Si Si O O Si O O Si Si O Si O Si Si O O O O Si Si O O O O O O O Si Si O O O Si Si Si O O Si O O O Si O O O Si O O O O Hf O O O O Hf O O O O Hf O O O O O O Hf O Hf O O Hf O O O O Hf Hf Hf Hf Hf O Hf Hf Hf Hf O Hf Hf Hf O Hf O O O O Hf O Hf O O O O O O O O O O Hf O O Hf O Hf O O O Tb O O O O Tb Tb Tb O O O O Sc O O Tb Tb O Sc", "tags": "00100110100011011001000010011011101100100111100001101101110010010111010111121121111211222212122221221222112121112122112211122111221212221122211211111111111111111111", "positions_angstrom": [[9.808, 4.388, 6.094], [6.827, 3.411, 7.888], [9.642, 7.068, 12.591], [0.954, 9.727, 6.542], [6.502, 7.398, 5.546], [4.841, 6.57, 9.938], [2.953, 4.496, 9.307], [2.878, 5.903, 8.45], [8.47, 7.987, 9.833], [0.759, 0.532, 5.556], [5.803, 4.938, 6.098], [9.678, 7.114, 7.55], [6.754, 6.165, 12.148], [6.79, 9.914, 10.677], [9.866, 4.404, 7.709], [3.037, 8.324, 9.359], [2.106, 1.673, 11.429], [4.779, 7.23, 7.383], [6.358, 0.833, 6.53], [8.383, 9.492, 10.523], [8.28, 4.0, 5.7], [10.03, 7.358, 5.986], [0.396, 3.266, 5.602], [7.738, 0.859, 7.428], [6.437, 4.278, 10.3], [0.888, 8.255, 5.86], [6.811, 3.658, 6.292], [0.083, 6.407, 11.458], [2.53, 9.798, 11.377], [4.859, 0.7, 7.246], [10.345, 4.243, 9.232], [0.943, 5.281, 12.245], [5.734, 3.882, 12.71], [3.263, 0.778, 7.68], [5.833, 3.335, 9.136], [3.144, 4.56, 11.014], [3.914, 7.117, 8.726], [10.159, 9.804, 7.564], [6.252, 0.935, 10.878], [6.037, 6.415, 6.741], [4.265, 3.652, 8.707], [1.836, 3.098, 13.322], [5.928, 1.78, 9.557], [1.448, 3.862, 9.22], [2.29, 4.482, 12.507], [0.844, 1.93, 6.407], [7.196, 6.24, 7.9], [6.655, 10.052, 5.549], [10.175, 5.834, 5.42], [4.735, 0.842, 11.558], [10.094, 5.629, 10.099], [2.39, 1.992, 6.97], [0.991, 7.725, 11.045], [3.234, 0.662, 10.88], [7.415, 8.677, 5.943], [9.126, 9.528, 11.934], [9.415, 3.09, 9.931], [3.262, 0.856, 9.289], [9.21, 0.554, 8.076], [8.287, 7.394, 8.318], [1.075, 1.757, 12.68], [6.299, 2.237, 5.685], [8.869, 8.301, 5.299], [2.536, 8.261, 10.917], [10.222, 1.77, 7.606], [8.399, 4.08, 12.121], [7.521, 1.738, 11.554], [6.892, 4.576, 11.848], [7.6, 8.695, 7.585], [9.032, 0.209, 9.635], [2.43, 9.941, 7.21], [8.85, 2.69, 11.404], [0.861, 7.913, 14.938], [2.006, 8.006, 18.763], [8.248, 2.148, 17.686], [6.207, 9.003, 23.69], [4.548, 9.68, 19.313], [0.81, 0.482, 13.671], [2.709, 9.005, 23.692], [1.156, 1.07, 18.304], [5.703, 4.626, 15.826], [9.478, 3.871, 18.045], [2.675, 10.189, 20.067], [4.453, 6.6, 21.688], [9.543, 5.395, 19.893], [5.454, 1.791, 15.769], [4.452, 2.602, 23.264], [9.705, 6.564, 23.649], [0.955, 9.324, 21.879], [2.705, 3.75, 23.701], [6.25, 5.591, 20.028], [6.203, 1.309, 23.635], [2.437, 10.384, 15.792], [2.706, 10.44, 22.158], [0.948, 1.354, 21.679], [6.207, 10.44, 22.162], [4.451, 1.349, 21.678], [0.085, 3.281, 16.465], [9.707, 10.444, 22.165], [9.707, 9.007, 23.696], [9.511, 2.771, 19.785], [4.456, 9.322, 21.873], [7.956, 1.353, 21.682], [4.457, 7.856, 23.268], [0.99, 2.312, 19.827], [7.986, 1.342, 19.573], [0.953, 2.602, 23.269], [3.924, 0.913, 16.619], [6.2, 3.751, 23.692], [9.628, 7.645, 16.295], [7.972, 6.569, 19.425], [10.442, 8.948, 13.4], [7.958, 7.856, 23.269], [4.434, 1.288, 18.533], [6.204, 5.19, 22.168], [2.704, 5.191, 22.174], [4.364, 6.105, 19.21], [0.176, 9.37, 17.173], [0.956, 7.858, 23.274], [9.703, 1.311, 23.639], [2.658, 5.673, 20.101], [8.033, 7.627, 17.691], [5.303, 7.857, 19.135], [9.705, 5.194, 22.175], [7.959, 6.602, 21.687], [0.688, 9.548, 19.129], [9.68, 0.133, 20.044], [6.557, 2.733, 19.692], [7.956, 4.076, 21.882], [7.96, 9.325, 21.876], [0.992, 4.142, 18.766], [2.706, 6.563, 23.645], [8.985, 8.923, 14.653], [2.701, 1.309, 23.63], [0.955, 4.077, 21.887], [6.209, 6.56, 23.639], [0.85, 6.397, 19.397], [6.318, 10.48, 20.003], [4.451, 4.073, 21.876], [7.954, 2.604, 23.269], [9.703, 3.753, 23.701], [4.551, 2.684, 19.941], [2.7, 2.924, 20.436], [0.951, 6.605, 21.691], [10.087, 2.124, 12.228], [4.647, 3.448, 14.46], [0.369, 6.247, 17.303], [7.802, 5.002, 17.894], [6.028, 7.595, 14.516], [9.997, 7.915, 19.601], [0.697, 1.11, 16.14], [6.369, 6.646, 16.312], [2.046, 4.467, 16.899], [3.378, 7.488, 12.018], [3.563, 6.317, 17.266], [8.356, 6.452, 15.277], [2.83, 2.595, 16.124], [4.659, 6.097, 11.836], [4.486, 4.117, 18.52], [3.39, 5.092, 13.501], [6.324, 3.275, 17.386], [2.435, 8.255, 16.561], [4.246, 9.494, 17.356], [7.7, 7.362, 13.617]]}, "structure_after_r2SCAN": {"cell_angstrom": [10.5, 10.5, 29.0], "elements": "Si O O Si O O Si O O O O O O O O O O O Si Si O Si O O O O Si Si O O Si O O Si Si O Si O Si Si O O O O Si Si O O O O O O O Si Si O O O Si Si Si O O Si O O O Si O O O Si O O O O Hf O O O O Hf O O O O Hf O O O O O O Hf O Hf O O Hf O O O O Hf Hf Hf Hf Hf O Hf Hf Hf Hf O Hf Hf Hf O Hf O O O O Hf O Hf O O O O O O O O O O Hf O O Hf O Hf O O O Tb O O O O Tb Tb Tb O O O O Sc O O Tb Tb O Sc", "tags": "00100110100011011001000010011011101100100111100001101101110010010111010111121121111211222212122221221222112121112122112211122111221212221122211211111111111111111111", "positions_angstrom": [[9.808, 4.388, 6.094], [6.827, 3.411, 7.888], [9.607, 7.089, 12.42], [0.954, 9.727, 6.542], [6.502, 7.398, 5.546], [4.833, 6.74, 10.01], [2.961, 4.503, 9.335], [2.878, 5.903, 8.45], [8.451, 8.036, 9.798], [0.759, 0.532, 5.556], [5.803, 4.938, 6.098], [9.678, 7.114, 7.55], [7.07, 6.5, 11.652], [6.648, 9.972, 10.598], [9.866, 4.404, 7.709], [2.952, 8.314, 9.297], [1.929, 1.643, 11.198], [4.779, 7.23, 7.383], [6.358, 0.833, 6.53], [8.241, 9.52, 10.463], [8.28, 4.0, 5.7], [10.03, 7.358, 5.986], [0.396, 3.266, 5.602], [7.738, 0.859, 7.428], [6.572, 4.31, 10.132], [0.888, 8.255, 5.86], [6.811, 3.658, 6.292], [0.083, 6.48, 11.323], [2.677, 9.798, 11.378], [4.859, 0.7, 7.246], [10.35, 4.249, 9.215], [1.006, 5.429, 12.112], [5.64, 4.562, 12.42], [3.263, 0.778, 7.68], [5.82, 3.351, 9.099], [3.16, 4.496, 11.012], [3.914, 7.117, 8.726], [10.159, 9.804, 7.564], [6.164, 1.002, 10.855], [6.037, 6.415, 6.741], [4.265, 3.652, 8.707], [1.678, 3.137, 13.082], [5.876, 1.798, 9.514], [1.446, 3.874, 9.218], [2.293, 4.552, 12.426], [0.844, 1.93, 6.407], [7.196, 6.24, 7.9], [6.655, 10.052, 5.549], [10.175, 5.834, 5.42], [4.66, 1.04, 11.6], [10.092, 5.683, 9.996], [2.39, 1.992, 6.97], [0.866, 7.924, 10.957], [3.194, 0.712, 10.853], [7.415, 8.677, 5.943], [8.804, 9.466, 11.951], [9.385, 3.14, 9.936], [3.316, 0.834, 9.275], [9.21, 0.554, 8.076], [8.287, 7.394, 8.318], [0.95, 1.802, 12.476], [6.299, 2.237, 5.685], [8.869, 8.301, 5.299], [2.488, 8.283, 10.856], [10.222, 1.77, 7.606], [8.307, 4.174, 12.092], [7.385, 1.828, 11.565], [6.962, 4.909, 11.566], [7.6, 8.695, 7.585], [8.985, 0.225, 9.643], [2.43, 9.941, 7.21], [8.725, 2.778, 11.382], [0.967, 7.775, 14.381], [2.313, 7.701, 18.05], [8.61, 1.818, 17.028], [6.529, 8.654, 22.999], [4.879, 9.288, 18.504], [0.832, 0.443, 13.364], [3.03, 8.657, 23.001], [1.458, 0.783, 17.819], [5.979, 4.557, 15.331], [9.797, 3.555, 17.425], [3.064, 9.79, 19.376], [4.775, 6.251, 20.997], [9.901, 5.046, 19.236], [5.784, 1.622, 15.102], [4.774, 2.254, 22.573], [10.027, 6.215, 22.958], [1.277, 8.976, 21.188], [3.027, 3.402, 23.011], [6.562, 5.267, 19.358], [6.525, 0.961, 22.944], [2.624, 10.139, 15.246], [3.028, 10.091, 21.468], [1.269, 1.006, 20.988], [6.529, 10.092, 21.471], [4.773, 1.001, 20.988], [0.289, 2.971, 15.774], [10.028, 10.096, 21.474], [10.029, 8.659, 23.006], [9.83, 2.441, 19.158], [4.778, 8.974, 21.182], [8.278, 1.005, 20.992], [4.779, 7.508, 22.578], [1.358, 2.165, 19.198], [8.332, 1.0, 18.892], [1.275, 2.254, 22.578], [4.233, 0.642, 15.866], [6.522, 3.402, 23.001], [9.713, 7.513, 15.867], [8.271, 6.201, 18.805], [10.548, 8.947, 13.079], [8.28, 7.508, 22.578], [4.681, 0.894, 17.785], [6.525, 4.842, 21.477], [3.026, 4.843, 21.484], [4.629, 5.672, 18.516], [0.387, 9.135, 16.669], [1.278, 7.51, 22.583], [10.025, 0.963, 22.949], [2.943, 5.337, 19.428], [8.183, 7.453, 17.225], [5.548, 7.437, 18.253], [10.027, 4.845, 21.484], [8.28, 6.254, 20.996], [1.038, 9.234, 18.59], [9.915, -0.269, 19.38], [6.884, 2.379, 19.021], [8.278, 3.728, 21.191], [8.281, 8.976, 21.186], [1.335, 3.868, 17.972], [3.028, 6.215, 22.954], [9.18, 9.001, 14.459], [3.023, 0.96, 22.939], [1.276, 3.729, 21.196], [6.53, 6.212, 22.949], [1.18, 6.06, 18.66], [6.585, 10.127, 19.28], [4.773, 3.725, 21.186], [8.275, 2.256, 22.578], [10.025, 3.405, 23.01], [4.888, 2.232, 19.234], [3.087, 2.631, 19.824], [1.273, 6.256, 21.0], [9.909, 2.106, 12.201], [4.898, 3.342, 14.003], [0.552, 6.018, 16.584], [8.188, 4.722, 17.256], [5.814, 7.539, 13.778], [10.349, 7.566, 18.948], [0.796, 0.739, 15.716], [6.213, 6.692, 15.778], [2.122, 4.275, 15.771], [3.091, 7.389, 12.018], [3.816, 5.982, 16.579], [8.208, 6.626, 14.773], [3.195, 2.379, 15.436], [4.933, 6.625, 12.105], [4.874, 3.742, 17.916], [3.198, 4.951, 13.718], [6.688, 3.06, 16.753], [2.646, 7.968, 15.867], [4.7, 9.144, 16.474], [7.757, 7.679, 13.176]]}, "notes_on_the_results": {"known_limit": "Where our DFT code holds a lanthanide's 4f shell in the core, it uses pslibrary's PAW files with an added f projector. That projector was set by agreement with VASP, so a repeat in VASP isn't wholly independent. "}, "run_times": ["melt and quench of 2 cells with the learned potential PET-MAD, 64 runs (164 atoms): 1,965 to 4,419 s each on 4 vCPUs (AMD EPYC, Intel Xeon).", "r²SCAN relaxation in our DFT code, 128 runs (164 atoms): 109 to 863 s each on 16 vCPUs (AMD EPYC, Intel Xeon).", "HSE06 single point in our DFT code, 4 runs (164 atoms): 542 to 845 s each on 16 vCPUs (AMD EPYC, Intel Xeon)."]}